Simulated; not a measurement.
{"formula": "GaC4N2H4I3", "space_group": "P-1", "property": "band gap", "method": {"name": "HSE06, without phonons or spin–orbit coupling, but for the values that name the coupling", "program": "dft", "known_error": ""}, "notes": ["HSE06's band edges were sought on its k-mesh, at points where the ground state's bands lie at or near their edges, and where its own levels pointed to a narrower gap. So a place that symmetry doesn't fix is usually taken from those bands, and is only rough.", "The change that spin–orbit coupling makes to the gap is from HSE06 made self-consistent with it.", "Coordinates of k are in the reciprocal axes of the conventional cell."], "structure": {"cell": {"a": 7.137, "b": 9.319, "c": 9.395, "alpha": 60.92, "beta": 79.47, "gamma": 87.8}, "sites": [["Ga", "2i", 0.1396, 0.3279, 0.3415], ["C", "2i", 0.092, 0.6634, 0.088], ["C", "2i", 0.123, 0.8328, 0.9957], ["C", "2i", 0.2984, 0.6575, 0.2521], ["C", "2i", 0.3248, 0.8275, 0.1589], ["N", "2i", 0.181, 0.5768, 0.2154], ["N", "2i", 0.2388, 0.9154, 0.0305], ["H", "2i", -0.006, 0.597, 0.0619], ["H", "2i", 0.0514, 0.9021, 0.8919], ["H", "2i", 0.3691, 0.5858, 0.356], ["H", "2i", 0.4183, 0.893, 0.1896], ["I", "2i", 0.2106, 0.7289, 0.6337], ["I", "2i", 0.2382, 0.239, 0.6155], ["I", "2i", 0.3458, 0.2466, 0.1461]], "relaxed_in": "r²SCAN+rVV10", "starting_structure": "a measured one from the Crystallography Open Database"}, "values": {"band_gap_eV": 3.29, "gap_type": "indirect", "valence_top_at": "zone-boundary point k = (0.5, 0, 0.5)", "conduction_bottom_at": "near k = (0.26, 0.31, 0.63)", "least_direct_gap_eV": 3.32, "least_direct_gap_at": "zone-boundary point k = (0.5, 0.5, 0.5)", "band_gap_with_spin_orbit_eV": 3.14, "gap_type_with_spin_orbit": "indirect, but nearly direct", "least_direct_gap_with_spin_orbit_eV": 3.15}, "ground_state": {"method": "r²SCAN+rVV10", "program": "dft", "energy_above_hull_meV_per_atom": 204, "band_gap_eV": 2.49, "band_gap_with_spin_orbit_eV": 2.36, "magnetic_order": "none"}, "run_times": {"this_property": ["HSE06 single point with band energies (28 atoms, 24 k-points, bands at 6 k-points): 45 s on 32 vCPUs (Intel Xeon).", "HSE06 single point with band energies (28 atoms, 8 k-points, bands at 4 k-points): 32 s on 16 vCPUs (Intel Xeon).", "HSE06+SOC single point with band energies (28 atoms, 8 k-points, bands at 4 k-points): 4.7 min on 32 vCPUs (Intel Xeon).", "Together these used 3.0 vCPU-hours."]}}